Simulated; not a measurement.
{"formula": "Ag2InGaSe4", "space_group": "I-4", "property": "point defect", "of": {"defect": "Sn on In's site"}, "method": {"name": "DD-RSH-CAM supercell at one k-point, with the atoms held where r²SCAN+rVV10 left them after a search in PBEsol, and corrected for its size", "program": "VASP 6.6.1, with our DFT code for the band gap and the permittivities, and pydefect 0.10.1 for the correction", "known_error": "Seventeen donors' levels were 0.19 eV from measured ones on average, but the six deeper than 0.1 eV were 0.4 off and the worst 1.7."}, "notes": ["Charges from +1 to −1 were calculated, in a supercell of 48 atoms whose images lie 11.1 Å apart. There, at one mean-value k-point, away from Γ, VASP relaxed ten defect structures with PBEsol, and then, with r²SCAN+rVV10, the best at each charge that the defect held. A relaxation stops, often at its first step in the second functional, once it is predicted to gain under 4 meV more in the first or 8 meV in the second, and that gain is counted. One that runs out of steps may have up to 50 meV left. The size correction (after Kumagai and Oba) uses a static permittivity of 10.7 to 11.0 by axis.", "Only the nearest neighbours are listed, so longer bonds may be left out.", "The remaining notes are on the crystal's structure and ground state.", "r²SCAN+rVV10 puts Cu's and Ag's filled d levels too high, so such a compound's gap is typically 0.6 to 1.1 eV too narrow, and can close."], "caution": "Some of these results are doubtful; see the notes after them.", "values": {"host_band_gap_eV": 1.6, "stable_charges": [1, 0], "further_charges_may_be_stable": true, "transition_levels": [{"charges": "+1/0", "above_valence_band_eV": null, "below_conduction_band_eV": null}]}, "structure": {"cell": {"a": 6.048, "c": 11.377}, "sites": [["Ag", "2a", 0, 0, 0], ["Ag", "2c", 0, 0.5, 0.25], ["In", "2b", 0, 0, 0.5], ["Ga", "2d", 0, 0.5, 0.75], ["Se", "8g", 0.2316, 0.2643, 0.6312]], "relaxed_in": "r²SCAN+rVV10", "starting_structure": "a calculated one from the Materials Project"}, "ground_state": {"method": "r²SCAN+rVV10", "program": "our DFT code", "energy_above_hull_meV_per_atom": 1, "magnetic_order": "none"}, "notes_on_the_results": {"notes": ["VASP then ran DD-RSH-CAM on three of the defect's structures and on the perfect cell, with the atoms held. Those are the states that were stable in r²SCAN or might become so, and the hybrid hasn't tested any other charge. The valence-band top is the perfect cell's highest level, moved by r²SCAN's step from its k-point to the true top, and the gap of 1.6 eV is DD-RSH-CAM's by our DFT code. DD-RSH-CAM's share of exact exchange falls from 100% at short range to 12% at long range, which is the inverse of the crystal's electronic permittivity, and is half way between at 0.4 Å.", "As the Fermi level rises through the gap, the defect's charge goes from +1 to 0. (+1/0) isn't settled: at a charge of 0, the search for a trapped electron found only one that has at most a quarter of its orbital on any one atom, and whose depth this method can't give. It isn't known whether the defect can turn negative.", "Counting from the valence-band top, the study from r²SCAN+rVV10's energies, in HSE06's gap of 1.2 eV, has (+1/0) at 1.17 eV. That puts (+1/0) 0.02 eV below HSE06's conduction-band bottom.", "At a charge of +1, it has 4 Se at 2.57 Å, where In had 4 Se at 2.60 Å.", "These further numbers aren't settled. By DD-RSH-CAM's own states, at +1, 0 and −1, (+1/0) lies 0.02 eV inside the conduction band."]}, "run_times": {"this_property": ["Our DFT code, r²SCAN DFPT permittivity and Born charges with their ground state (8 atoms, 200 k-points, further k-points of its own for the field's response): 78 s on 16 vCPUs (AMD EPYC).", "Our DFT code, RPA@r²SCAN dielectric matrix at one q-point with its ground state (8 atoms, 4 k-points, 868 empty bands, 150 eV screening cutoff): 17 s on 16 vCPUs (AMD EPYC).", "Our DFT code, DD-RSH-CAM single point (8 atoms, 75 k-points): 38 s on 16 vCPUs (AMD EPYC).", "Our DFT code, r²SCAN single point, 2 runs (8 atoms): 7 s (4×4×4 k-mesh) and 19 s (200 k-points) on 4 vCPUs (AMD EPYC).", "Our DFT code, r²SCAN single point with band energies, 2 runs (8 atoms, 5×5×5 k-mesh): 12 s (bands at 3 k-points) and 23 s (bands at 97 k-points) on 4 vCPUs (AMD EPYC).", "Our DFT code, HSE06 single point (8 atoms, 75 k-points): 30 s on 16 vCPUs (AMD EPYC).", "Our DFT code, r²SCAN single point with band energies (8 atoms, 5×5×5 k-mesh, bands at 4 k-points): 10 s on 4 vCPUs (AMD EPYC).", "Our DFT code, r²SCAN DFPT Γ-point phonons, permittivity and Born charges with their ground state (8 atoms, 200 k-points, further k-points of its own for the field's response): 5.1 min on 4 vCPUs (Intel Xeon 6975P-C).", "pydefect, finite-size charge corrections, 15 runs: 1 to 4 s each on 4 vCPUs, summing to 32 s.", "Its runs, timed or not, include those on the perfect crystal, and the semilocal search for the defect's structures."]}}